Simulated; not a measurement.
{"formula": "CsAgUTe3", "space_group": "Cmcm", "property": "surface energy and band edges", "of": {"face": "(0 4 1)", "termination": "Cs, with half a plane of UTe2 at 1.02 Å, Te at 1.17 Å and Ag at 2.62 Å beneath it as cut"}, "method": {"name": "r²SCAN+rVV10 on a slab", "program": "dft"}, "notes": ["The cut isn't flat, but goes round some atoms.", "The cut breaks 12.8 Cs–Te (3.80 to 3.97 Å) and 2.7 U–Te (3.07 to 3.10 Å) bonds per nm², for the two new faces together.", "The slab is bare and stoichiometric. A learned potential (PET-OMat) chose its cut and starting positions, from which r²SCAN+rVV10 relaxed it.", "The values leave out spin–orbit coupling.", "The remaining notes are on the crystal's structure and ground state.", "A partly filled 5f shell has several states in r²SCAN, and a calculation can end in one that is up to 0.1 eV per atom above the lowest, with another gap and another ranking of the magnetic orders.", "The ground state's moments on uranium are the spins alone, without the orbital moments that spin–orbit coupling brings. The real moments on uranium, and their order, may be quite different, or they may vanish.", "With moments on an open 5f shell, the gap in r²SCAN+rVV10 was typically one to two thirds of HSE06's in our tests, both without spin–orbit coupling, which may narrow them.", "With spin–orbit coupling a gap in r²SCAN+rVV10 is usually too narrow, so it needn't be nearer the real one than the gap without.", "r²SCAN+rVV10 can choose the wrong magnetic order, or give one to a crystal that really has none."], "caution": "Some of these results are doubtful; see the notes after them.", "structure": {"cell": {"a": 4.455, "b": 16.588, "c": 11.584}, "sites": [["Cs", "4c", 0, 0.2522, 0.25], ["Ag", "4c", 0, 0.5405, 0.25], ["U", "4a", 0, 0, 0], ["Te", "4c", 0, 0.938, 0.25], ["Te", "8f", 0, 0.3738, 0.5452]], "relaxed_in": "r²SCAN+rVV10", "starting_structure": "a calculated one from the Open Quantum Materials Database", "slab": {"atoms": 72, "thickness_A": 11.7, "surface_cell": {"a": 8.91, "b": 24.71, "gamma": 95.2}}}, "values": {"surface_energy_J_per_m2": null, "ionisation_energy_eV": null, "electron_affinity_eV": null}, "ground_state": {"method": "r²SCAN+rVV10", "program": "dft", "energy_above_hull_meV_per_atom": 0, "magnetic_order": "antiferromagnetic"}, "notes_on_the_results": {"notes": ["The slab, or the cell that it's set against, may not have kept the crystal's state of spins and orbitals, since the slab has under a quarter of that cell's gap. So its figures are unreliable, and none is given as a value.", "The remaining notes are on the crystal's structure and ground state.", "The ground state's band edges weren't searched for again with spin–orbit coupling, so its gap with that may be too wide."], "on_the_method": {"known_error": "None applies, since it gives no value."}}, "run_times": {"this_property": ["The learned potential PET-OMat, first guess at the structure, which DFT may not use (24 atoms): 12 s on 4 vCPUs (AMD EPYC).", "The learned potential PET-OMat, screening and relaxations of candidate slabs, 5 runs: from 64 s (at most 96 atoms, 1 face) to 5.8 min (at most 96 atoms, 13 faces) on 16 vCPUs (AMD EPYC), summing to 14 min.", "r²SCAN+rVV10 relaxation in a fixed cell, 3 runs (6 k-points, spin-polarised, cell with vacuum): from 4.2 min (48 atoms, 5 steps) to 12 min (72 atoms, 5 steps) on 16 vCPUs (AMD EPYC), summing to 22 min.", "r²SCAN+rVV10 relaxation in a fixed cell, 3 runs (72 atoms, spin-polarised, cell with vacuum): from 10 min (3 k-points, 6 steps) to 29 min (10 k-points, 4 steps) on 32 vCPUs, summing to 52 min.", "r²SCAN+rVV10 single point, 9 runs (spin-polarised): from 53 s (24 atoms, 40 k-points) to 29 min (72 atoms, 21 k-points, cell with vacuum) on 16 vCPUs (AMD EPYC), summing to 73 min.", "r²SCAN+rVV10 single point, 6 runs (spin-polarised): from 13 min (24 atoms, 357 k-points) to 79 min (120 atoms, 21 k-points, cell with vacuum) on 32 vCPUs, summing to 3.7 h.", "r²SCAN+rVV10 single point with band energies, 3 runs (spin-polarised): from 32 s (24 atoms, 8 k-points, bands at 1 k-point) to 18 min (72 atoms, 12 k-points, bands at 14 k-points, cell with vacuum) on 16 vCPUs (AMD EPYC), summing to 19 min.", "HSE06 single point with band energies, 2 runs (24 atoms, 8 k-points, bands at 1 k-point, spin-polarised): 27 to 39 min each on 32 vCPUs (AMD EPYC).", "PBEsol+U single point, 2 runs (24 atoms, 4 k-points, spin-polarised): 45 s to 6.2 min each on 4 vCPUs (AMD EPYC).", "PBEsol+U search for the lowest filling of the orbitals (24 atoms, 4 k-points, spin-polarised, light settings): 9.8 min on 4 vCPUs (AMD EPYC).", "HSE06 single point, with its SCF unconverged, 2 runs (48 atoms, 4 k-points, spin-polarised, cell with vacuum): 17 to 50 min each on 32 vCPUs.", "Together these used 253 vCPU-hours.", "These runs were for 5 cuts of its faces together."]}}